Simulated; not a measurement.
{"formula": "LaNi2", "space_group": "Fd-3m", "property": "relaxed structure and formation energy", "method": {"name": "r²SCAN", "program": "dft", "known_error": "On alloys and other crystals with few anions or none in our tests, it missed measured formation enthalpies by 0.05 eV per atom and volumes by 1.5% on average."}, "notes": ["A learned potential took the relaxation's first steps, and DFT finished it. No distortion of lower symmetry was looked for, except any that an order of spins or orbitals brings, so the crystal may be unstable against one.", "The hull is built from a list of measured and predicted phases of these elements, in the same method. Most of those were relaxed by a learned potential and then loosely by DFT, which in a few left the potential's cell as it was.", "In our tests the cohesive energies of 22 transition metals missed by 0.4 eV per atom on average, and a compound carries its elements' errors in proportion.", "The states at the Fermi level are averaged over about 0.1 eV.", "The formation energy is relative to double hcp La and ferromagnetic fcc Ni.", "Our list of phases has no other structure of this formula, so none was compared."], "structure": {"origin_choice": 2, "cell": {"a": 7.311}, "sites": [["La", "8a", 0.125, 0.125, 0.125], ["Ni", "16d", 0.5, 0.5, 0.5]], "relaxed_in": "r²SCAN", "before_relaxation": {"source": "a calculated one from the Materials Project", "space_group": "Fd-3m", "origin_choice": 2, "cell": {"a": 7.306}, "sites": [["La", "8a", 0.125, 0.125, 0.125], ["Ni", "16d", 0.5, 0.5, 0.5]]}}, "values": {"formation_energy_eV_per_atom": -0.252, "energy_above_hull_meV_per_atom": 25, "cohesive_energy_eV_per_atom": 4.66, "band_gap_eV": 0.0, "states_at_fermi_level_per_eV_per_atom": 0.5, "unenhanced_sommerfeld_coefficient_mJ_per_K2_per_mol_of_atoms": 1.18, "density_g_per_cm3": 8.71, "volume_Å3_per_atom": 16.28, "magnetic_order": "none", "dimensions_of_bonding": 3, "is_polar": false, "nearest_neighbours_Å": {"Ni–Ni": 2.58, "La–Ni": 3.03}, "neighbours": {"La": "12 Ni at 3.03 Å and 4 La at 3.17 Å", "Ni": "6 Ni at 2.58 Å and 6 La at 3.03 Å [icosahedron]"}, "lowest_mixture_of_other_formulas": [{"formula": "La7Ni16", "space_group": "I-42m", "share_of_atoms": 0.852, "formation_energy_eV_per_atom": -0.278, "structure_is_from": "the Materials Project"}, {"formula": "LaNi", "space_group": "Cmcm", "share_of_atoms": 0.148, "formation_energy_eV_per_atom": -0.264, "structure_is_from": "the Materials Project"}], "energy_above_that_mixture_meV_per_atom": 25}, "measured": ["Measured on LaNi2 (phase not stated): Sommerfeld coefficient 4.173 mJ/(K²·mol of atoms) (low-temperature heat capacity).", "Measured on LaNi2 (phase not stated): band gap 0 eV (a metal, no gap).", "Measured on LaNi2 (phase not stated): formation enthalpy -59.9 kJ/mol.", "Measured on LaNi2 (phase not stated): formation enthalpy -59.9 kJ/mol, or -0.207 eV/atom.", "Measured: volume 16.80 Å³/atom (diffraction).", "Measured: volume 16.29 Å³/atom (diffraction)."], "notes_on_the_results": {"notes": ["The relaxed crystal is itself among the listed phases, one from the Materials Project, and the Materials Project or the COD lists a sample in its space group.", "No lower state came from starting with parallel spins."]}, "run_times": {"relaxation_and_ground_state": ["r²SCAN single point, 5 runs (6 atoms): from 4 s (7×7×7 k-mesh, light settings) to 12 s (7×7×7 k-mesh, spin-polarised, light settings) on 4 vCPUs, summing to 40 s.", "r²SCAN relaxation (6 atoms, 7×7×7 k-mesh, 4 steps): 13 s on 4 vCPUs (Intel Xeon 6975P-C).", "r²SCAN single point with band energies (6 atoms, 8×8×8 k-mesh, bands at 96 k-points): 22 s on 4 vCPUs (Intel Xeon Platinum 8124M).", "Together these used 5.0 vCPU-minutes."]}}